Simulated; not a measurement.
{"formula": "NiPd", "space_group": "Cmcm", "property": "optical response and colour of a metal", "method": {"name": "r²SCAN", "program": "dft", "known_error": "In our tests on 21 metals, its reflectance near 633 nm missed the measured one by 4 percentage points in the median, but by 19 to 28 in copper, TiN and AuAl₂, and in an earlier test by 38 in VN."}, "notes": ["The spectrum is that of independent particles, without local fields or spin–orbit coupling. The free electrons' damping isn't calculated, but taken as 0.1 eV. The transitions between bands are smeared by 0.1 eV, and their lifetimes, which would smooth peaks and dips, are left out.", "A reflectance is a flat surface's at normal incidence, and the colour is that of its mirror reflection in daylight. They and ε are means over polarisations. The film is free-standing and has that mean ε, and the sunlight is AM1.5G. The sphere is far smaller than the wavelength, and a value for a range is a mean over photon energy.", "These are the figures of the magnetic order that is given, and can change much with that order. The plasma energy and colour can be far off if the moments are false.", "The lowest plasmon is taken as the first energy at which ε₁ rises through zero with an ε₂ under 2, or under 5 if that zero is sharp. The strongest peak of energy loss can lie far higher. Over 8 eV ε₁ often grazes zero, so the plasmon can be many eV wide, and another zero could have counted. Its energy hasn't been tested against measurement.", "The remaining notes are on the crystal's structure and ground state.", "r²SCAN can give a metal moments that are too large, or that the real one lacks, and can choose the wrong order."], "caution": "The crystal's structure or ground state is in some doubt; see the notes after the results.", "values": {"unscreened_plasma_energy_of_free_electrons_eV": 5.47, "least_unscreened_plasma_energy_over_polarisations_eV": 5.01, "polarisation_of_plasmon_and_onset": "along a", "lowest_plasmon_eV": 23.78, "interband_onset_eV": null, "reflectance_percent": {"450 nm": 64, "550 nm": 67, "633 nm": 68, "650 nm": 68}, "permittivity_at_633_nm": {"ε1": -13, "ε2": 23}, "interband_ε2": {"0.5 eV": 91, "0.75 eV": 57, "1 eV": 45, "1.25 eV": 42, "1.5 eV": 34, "2 eV": 22, "3 eV": 12, "5 eV": 5.0}, "plasmonic_quality_−ε1/ε2_at_633_nm": 0.55, "colour_CIELAB": {"L*": 85, "a*": 0, "b*": 2, "C*": 2}, "sunlight_absorbed_by_an_opaque_piece_percent": 29, "daylight_through_a_10_nm_film_percent": 20, "width_of_hyperbolic_range_eV": 0.0, "absorption_of_a_small_sphere_in_water_um2_per_um3": {"400 to 700 nm": 14, "700 to 1350 nm": 3.4}, "mean_interband_ε2_from_800_to_2500_nm": 51}, "structure": {"cell": {"a": 2.653, "b": 9.698, "c": 4.025}, "sites": [["Ni", "4c", 0, 0.0641, 0.25], ["Pd", "4c", 0, 0.3292, 0.25]], "relaxed_in": "r²SCAN", "starting_structure": "a calculated one from the Alexandria database"}, "ground_state": {"method": "r²SCAN", "program": "dft", "energy_above_hull_meV_per_atom": 87, "magnetic_order": "ferromagnetic"}, "notes_on_the_results": {"notes": ["The free electrons' plasma energy is 5.47 eV (6.2 along a, 5.0 along b and 5.2 along c). The plasmon is given for light polarised along a, where the crystal conducts best. That polarisation's ε₁ first rises through zero at 7.92 eV, but with an ε₂ of 2.0 that is too damped to count as a plasmon. With such a loss a zero counts only if its width is under a fifth of its energy, and this one's width is 2.47 eV. The lowest zero that is sharp, or has little loss, is the plasmon at 23.78 eV. By axis, the lowest plasmons are: none under 8 eV (a zero at 7.92 eV is too damped) along a, 7.84 eV along b and 7.75 eV along c.", "For light polarised along a, the ε₂ of the transitions between bands is already over 1 at 0.3 eV, the lowest energy that is looked at, so no onset is given. A clear window, in which it stays under 1 just above the plasmon, is looked for only where the plasmon lies under 5 eV.", "At 633 nm, depending on the polarisation, it reflects 67% along a, 66% along b and 71% along c, a contrast of 5 points.", "The absorption of a small sphere of it in water has no strong, clear peak between 0.5 and 5 eV, but rises to 102 μm² per μm³ by 5 eV. The sphere's plasmon needs ε₁ near −3.5 and a small ε₂.", "From 7.76 eV to 7.92 eV, ε₁ is negative for one polarisation and positive for another. But to count as hyperbolic it has to be larger in size than ε₂ in both, and no such range is 0.05 eV wide. Within that stretch it comes nearest at 7.84 eV, where ε is −0.15 + 2.0i along a, 0.00 + 1.9i along b and 0.15 + 2.0i along c.", "The remaining notes are on the crystal's structure and ground state.", "Another structure of this formula, one from the Materials Project in space group R-3m, lies 38 meV per atom below the crystal."]}, "run_times": {"this_property": ["r²SCAN single point with independent-particle optics (4 atoms, 4,480 k-points, 2,240-point k-mesh for the optics, 78 bands, k·p interpolation between the k-points, spin-polarised): 95 s on 16 vCPUs (AMD EPYC)."]}}